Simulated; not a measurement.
{"formula": "CaCu3Ge", "space_group": "Cmcm", "property": "plasma frequency and Fermi velocity", "method": {"name": "r²SCAN", "program": "The DFT code and BoltzTraP2 26.3.1", "known_error": "In our tests on 28 metals, its plasma frequencies missed the measured ones by 13% in the median and were mostly too high, most of all in the magnets Fe and FeSn, at 1.7 and 2.6 times the measured."}, "notes": ["BoltzTraP2 interpolated the bands from 538 irreducible k-points. The sums over the Fermi surface are at 300 K, without spin–orbit coupling. The plasma frequency is Drude's, unscreened. All electrons are taken to have one mean free path λ, which isn't calculated. Correlations that make electrons heavier are left out."], "structure": {"cell": {"a": 5.995, "b": 9.744, "c": 5.727}, "sites": [["Ca", "4c", 0, 0.2341, 0.25], ["Cu", "4c", 0, 0.8957, 0.25], ["Cu", "8e", 0.2839, 0, 0], ["Ge", "4c", 0, 0.6508, 0.25]], "relaxed_in": "r²SCAN", "starting_structure": "a calculated one from the Alexandria database"}, "values": {"plasma_frequency_eV": 4.09, "rms_fermi_velocity_1e5_m_per_s": 4.95, "resistivity_times_mean_free_path_1e-16_ohm_m2": 15.6, "lowest_plasma_frequency_eV": 3.83, "highest_plasma_frequency_eV": 4.27, "resistivity_times_mean_free_path_along_best_axis_1e-16_ohm_m2": 14.4, "resistivity_times_mean_free_path_along_worst_axis_1e-16_ohm_m2": 16.3}, "ground_state": {"method": "r²SCAN", "program": "dft", "energy_above_hull_meV_per_atom": 105, "magnetic_order": "none"}, "notes_on_the_results": {"notes": ["The plasma frequency is 4.27 eV along b, 4.16 along c and 3.83 along a, with a root mean square of 4.09. On their own k-mesh, these sums have 0.44 states per eV and atom at the Fermi level.", "The resistivity times λ is 14.4 × 10⁻¹⁶ Ω m² along c, 16.1 along b and 16.3 along a, with a harmonic mean of 15.6."]}, "run_times": {"this_property": ["r²SCAN single point with band energies (10 atoms, 256 k-points, bands at 84 k-points): 39 s on 4 vCPUs (Intel Xeon).", "r²SCAN single point with band energies, 4 runs (10 atoms, 256 k-points): from 11 s (bands at 320 k-points) to 57 s (bands at 538 k-points) on 16 vCPUs, summing to 1.9 min.", "BoltzTraP2, band interpolation and Boltzmann transport, 3 runs (10 atoms, 6 bands): from 7 s (84 irreducible k-points) to 12 s (538 irreducible k-points) on 4 vCPUs (AMD EPYC), summing to 29 s.", "Together these used 35 vCPU-minutes."]}}